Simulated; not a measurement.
{"formula": "BaZnNiF7", "space_group": "P2_1/c", "property": "magnetic ground state among collinear orders", "method": {"name": "r²SCAN+U (U = 2.4 eV on Ni)", "program": "dft", "known_error": "On oxides and halides with a U in our tests, it told rightly whether a magnet has a net moment or is an antiferromagnet in 158 of 184, missed measured ordered moments by 0.3 μB on average, and gave an order to 10 of 11 that really have none. Its competing phases and elements may have used any of our builds. Put on one zero, their energies agreed within 0.13 meV per atom in nine of ten, but about one magnetic run in fifty ended in another state."}, "notes": ["The moments are spins alone, and a site's is that within a sphere whose radius is about 0.4 of its atom's shortest bond.", "A label such as F3 counts that element's sites, in the structure's order.", "In our tests on five chlorides and bromides, the gap in r²SCAN with a U was up to 1.5 eV too narrow. We have tested no fluoride, whose gap may be several eV too narrow."], "caution": "Some of these results are doubtful; see the notes after them.", "values": {"magnetic_order": "ferromagnetic", "kind_of_order_is_decided_in_this_method": false, "net_moment_μB_per_formula_unit": 1.0, "magnetisation_T": 0.092, "site_moments_μB": {"Ni": 0.94, "F3": 0.05, "F4": -0.04, "F5": -0.06, "F7": 0.06}, "list_of_orders": [{"order": "spins opposed in all of the Ni–Ni pairs at 4.77 Å and all at 5.40 Å", "energy_meV_per_magnetic_atom": -0.1}, {"order": "spins opposed in all of the Ni–Ni pairs at 4.77 Å and half at 5.40 Å", "energy_meV_per_magnetic_atom": -0.1}, {"order": "parallel spins", "energy_meV_per_magnetic_atom": 0}, {"order": "spins opposed in none of the Ni–Ni pairs at 4.77 Å and all at 5.40 Å", "energy_meV_per_magnetic_atom": 0.0}]}, "structure": {"cell": {"a": 5.516, "b": 9.851, "c": 9.371, "beta": 92.44}, "sites": [["Ba", "4e", 0.24, 0.1859, 0.498], ["Zn", "4e", 0.1998, 0.6005, 0.309], ["Ni", "4e", 0.3045, 0.6138, 0.6878], ["F", "4e", 0.0283, 0.7044, 0.7519], ["F", "4e", 0.1277, 0.5455, 0.1167], ["F", "4e", 0.1298, 0.0519, 0.1295], ["F", "4e", 0.2451, 0.6878, 0.5126], ["F", "4e", 0.3758, 0.5468, 0.8598], ["F", "4e", 0.3971, 0.0563, 0.876], ["F", "4e", 0.4819, 0.7193, 0.2527]], "relaxed_in": "r²SCAN+U (U = 2.4 eV on Ni)", "starting_structure": "a calculated one from the Materials Project"}, "ground_state": {"method": "r²SCAN+U", "program": "dft", "energy_above_hull_meV_per_atom": 14}, "notes_on_the_results": {"notes": ["By their coarse meshes of k-points, the list's energies can be several meV off.", "The lowest orders that were compared lie within 1 meV per magnetic atom of each other, so in this method the crystal would order only below about 10 K, if at all, unless other pairs of spins couple more strongly.", "The magnetic order is undecided, since the lowest states are too close to rank with confidence. One of them has opposed spins and no net moment, and the values are for another.", "This is the lowest state found from 14 collinear starts. The list's distances and energies, per Ni, are from rougher runs with fewer k-points, on the structure relaxed from parallel spins. The differences below zero are too small for those runs to tell, and the lowest had no final run. The gap depends on the order: in r²SCAN+U and on the same k-points, another state, with opposed spins and no net moment, has a gap that is 0.10 eV wider. In the rougher runs, an opposed order at +0.9 meV per Ni has a gap in r²SCAN+U that is 0.17 eV wider than parallel spins'. The list leaves out further states, from +0.1 up.", "The electrons with a U may settle in several states, and this is the lowest that a search found in this cell. With parallel spins, the high-spin state, with moments of up to 2.2 μB, lies 15 meV per atom higher."]}}